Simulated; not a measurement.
{"material": "amorphous SiO₂/largely crystalline HfO₂ with an oxide layer of 75% Sr and 25% Y", "family": "dipole layers between amorphous silica and largely crystalline hafnia", "design": {"dopant": "Y", "codopant": "Sr", "share": 75}, "added_cations_1e14_per_cm2": {"Sr": 5.44, "Y": 1.81}, "method": "Learned potentials made this structure. NEP89 quenched the two films, and PET-MAD relaxed them, and then, with every mass set to 25 u, melted the middle of the stack at 5000 K, held it at 3200 K for 4.5 ps, cooled it to 1400 K in 9 ps and then to 100 K, and relaxed it. r²SCAN at 500 eV (PAW, Γ point, dipole correction) then relaxed it for up to 12 steps, towards 0.12 eV/Å. Atoms tagged 0 stayed where the potentials put them, and those tagged 2 moved as one body. The undoped stacks' and crystalline oxides' values were calculated beforehand in the DFT code, with the same PAW files. A threshold shift is the vacuum step of a blank, which is the same stack with a layer of HfO₂, less this stack's.", "check_against_measurements": "This method missed its check: for six elements, differences between mean shifts were 0.32 V off, where 0.25 was allowed and predicting no change gives 0.44. That supports a large change's direction, and not its size. The other quantities are unchecked. Measured with Sr alone, in other stacks: the most negative of five caps of unknown dose (Kirsch et al., Applied Physics Letters, 2008), whose shifts were 0.25 to 0.6 V in size (Sivasubramani et al., VLSI Symposium 2007). Measured with Y alone, in other stacks: −0.14 V for 0.1 nm of its oxide, and −0.22 V for 0.7 nm (Zheng et al., IEEE Transactions on Electron Devices, 2022).", "limits": "There is no silicon channel, gate metal or fixed charge, and the layer was put at the interface by hand. The potentials have no explicit long-range electrostatics. PET-MAD's energies favour large dipoles more than r²SCAN's do, so it probably exaggerates differences between layers. The slab's free faces can set its gap. The melt's height is fixed by an assumed volume for each oxide, which the added thickness mostly repeats.", "note": "This is one small glass. Its step scatters from glass to glass by 0.6 to 1.2 V, depending on the layer, so only the mean of many is a prediction. A state's shares are as the DFT code divides it among the atoms, and another division would give other shares.", "zero_of_the_shifts": "The blank only adds HfO₂ to HfO₂, which should shift nothing, yet its vacuum step lies 0.26 ± 0.05 V from that of the stack with no layer, for an unknown cause. So the zero of these shifts is unsure by about that much, and those from the blank were mostly more negative than the measured ones.", "threshold_shift_of_all_cells_V": {"mean": -1.021, "standard_error": 0.069, "cells": 126, "mean_from_the_stack_with_no_layer": -0.76}, "r2SCAN": {"vacuum_step_hafnia_less_silica_eV": -0.05, "slab_gap_eV": 4.07, "highest_filled_state_shares": {"O": 0.96, "Si": 0.0, "Hf": 0.04, "Sr": 0.0, "Y": 0.0}, "lowest_empty_state_shares": {"O": 0.67, "Si": 0.18, "Hf": 0.03, "Sr": 0.11, "Y": 0.01}, "threshold_shift_V": -1.052, "largest_force_left_eV_per_angstrom": 0.114, "dopants": {"Sr": {"effective_coordination_number": 4.88, "oxygen_bond_angstrom": 2.531, "share_of_its_oxygens_on_Si": 0.52, "share_of_its_oxygens_on_Hf": 0.64}, "Y": {"effective_coordination_number": 5.95, "oxygen_bond_angstrom": 2.327, "share_of_its_oxygens_on_Si": 0.45, "share_of_its_oxygens_on_Hf": 0.73}}, "Si_O_Si_bridges": 39, "oxygens_on_one_Si": 18, "O_O_bonds": 0}, "structure_from_the_learned_potentials": {"cell_angstrom": [10.5, 10.5, 29.0], "elements": "O Si O Si O O Si Si O Si O Si O O O O Si O O O O Si Si O O O Si O O O O O Si O O O O Si O O O O Si O O Si Si Si O O O Si O O Si O O O O O O Si Si O O O O O Si Si Si Si O O O O O Hf O Hf O Hf O O O O Hf O O O Hf O O O Hf Hf O O O O O Hf O O O Hf O O O O O Hf Hf Hf Hf Hf Hf O O Hf O O O O Hf Hf O Hf O O Hf O Hf O O O O Hf Hf Hf O O O O O O O Sr Sr Y O O Sr O Sr O O Sr O Y Sr", "tags": "11000111100000111010100001100110101010001001010000001100100111111111110012121112111122121221121111122122122212211212212221221212222211112212121111111111111111111", "positions_angstrom": [[5.538, 8.22, 13.856], [5.851, 2.911, 10.556], [5.775, 4.204, 5.513], [0.482, 7.724, 6.156], [7.397, 4.171, 7.522], [2.525, 3.534, 9.92], [5.417, 0.037, 10.589], [5.308, 9.772, 13.711], [9.228, 5.374, 14.353], [7.151, 4.893, 6.076], [1.87, 5.605, 8.391], [2.647, 4.184, 8.402], [4.549, 8.046, 6.414], [10.038, 4.964, 7.387], [7.15, 2.64, 9.612], [7.422, 5.502, 10.251], [5.845, 5.827, 9.833], [0.224, 9.252, 5.612], [8.018, 7.85, 9.816], [6.677, 8.81, 7.527], [4.982, 1.559, 10.219], [1.114, 0.074, 6.064], [10.056, 5.0, 5.756], [2.691, 8.866, 8.317], [0.391, 0.531, 7.432], [3.378, 5.617, 13.035], [2.119, 5.424, 13.962], [0.072, 7.45, 7.731], [1.223, 1.496, 5.283], [10.093, 6.027, 9.868], [0.824, 2.04, 11.54], [8.544, 4.627, 5.252], [2.673, 9.676, 9.789], [0.797, 4.043, 5.276], [3.22, 2.156, 12.173], [3.434, 2.932, 5.567], [6.755, 10.161, 9.761], [5.918, 7.465, 7.045], [4.088, 4.281, 7.666], [10.306, 6.548, 5.274], [5.207, 4.299, 10.016], [8.363, 1.619, 7.617], [0.286, 5.98, 8.412], [8.938, 2.831, 11.981], [2.669, 10.062, 6.117], [5.734, 6.39, 18.723], [9.507, 0.617, 8.24], [7.537, 9.067, 8.872], [5.611, 6.534, 8.337], [2.092, 7.518, 6.104], [8.942, 9.605, 8.344], [4.738, 3.371, 6.47], [9.147, 0.412, 12.11], [9.773, 1.29, 9.678], [7.131, 2.637, 8.007], [1.788, 3.089, 7.529], [6.073, 5.435, 17.429], [5.706, 2.26, 7.24], [6.842, 6.506, 6.108], [6.245, 2.87, 12.114], [4.242, 9.522, 10.245], [9.774, 1.663, 11.229], [9.864, 6.565, 13.466], [5.11, 6.679, 10.948], [1.676, 3.912, 14.459], [1.783, 8.871, 10.849], [10.051, 7.993, 14.174], [2.362, 0.793, 9.846], [2.345, 2.121, 10.847], [8.644, 6.533, 10.51], [1.808, 2.898, 5.892], [3.081, 8.616, 6.752], [10.32, 3.197, 16.245], [2.075, 9.11, 23.744], [9.055, 10.263, 20.122], [5.575, 9.108, 23.74], [3.253, 4.567, 17.607], [0.31, 6.354, 19.439], [9.238, 5.339, 20.088], [3.826, 2.711, 23.306], [7.01, 7.348, 18.893], [3.64, 1.293, 18.064], [0.164, 1.275, 18.656], [0.948, 1.193, 14.536], [3.828, 4.18, 21.916], [7.327, 4.179, 21.924], [5.287, 3.619, 16.797], [2.084, 6.667, 23.689], [1.758, 7.981, 19.341], [0.325, 4.183, 21.928], [7.325, 2.706, 23.311], [8.955, 6.733, 12.079], [0.436, 4.066, 18.573], [9.075, 6.666, 23.696], [3.645, 8.827, 19.792], [0.658, 2.668, 19.903], [3.856, 10.377, 14.05], [9.075, 0.371, 16.065], [4.868, 2.796, 18.721], [2.079, 3.859, 23.736], [7.329, 1.454, 21.725], [7.171, 1.008, 16.258], [3.834, 6.709, 21.73], [0.318, 1.457, 21.73], [0.386, 6.193, 17.357], [5.578, 5.298, 22.212], [0.323, 9.429, 21.931], [7.328, 6.707, 21.734], [4.981, 1.458, 16.54], [3.824, 9.428, 21.924], [9.073, 3.858, 23.744], [0.367, 1.146, 16.461], [3.683, 4.236, 19.558], [3.827, 7.96, 23.317], [1.383, 4.517, 16.718], [0.325, 7.962, 23.324], [9.075, 5.299, 22.22], [2.15, 10.344, 20.142], [5.577, 1.415, 23.676], [7.326, 7.959, 23.32], [3.824, 1.454, 21.725], [0.748, 9.687, 17.22], [7.328, 9.426, 21.926], [5.577, 6.664, 23.69], [0.382, 9.664, 19.249], [0.324, 2.711, 23.314], [4.363, 7.263, 18.618], [5.576, 0.042, 22.207], [0.327, 6.709, 21.739], [9.073, 9.11, 23.748], [2.074, 0.046, 22.213], [5.573, 3.857, 23.737], [7.401, 9.225, 19.492], [8.046, 2.262, 14.51], [7.162, 2.872, 16.969], [4.679, 3.711, 14.967], [2.074, 1.419, 23.681], [9.074, 0.046, 22.214], [7.454, 1.446, 12.893], [2.078, 5.299, 22.214], [5.539, 9.737, 20.113], [9.072, 1.416, 23.687], [6.521, 0.192, 14.449], [5.419, 5.315, 19.962], [2.141, 6.103, 15.426], [5.854, 10.452, 12.173], [3.672, 9.82, 18.071], [5.693, 5.904, 13.263], [2.682, 6.581, 10.993], [3.243, 2.027, 14.378], [2.547, 2.511, 19.617], [2.327, 1.994, 16.753], [0.77, 9.809, 12.982], [9.632, 8.057, 18.98], [2.569, 7.97, 16.828], [0.874, 6.01, 12.979], [7.227, 10.054, 17.718], [8.559, 4.569, 17.816], [2.047, 5.283, 20.149], [9.974, 3.292, 14.037], [9.191, 8.431, 16.464]]}, "structure_after_r2SCAN": {"cell_angstrom": [10.5, 10.5, 29.0], "elements": "O Si O Si O O Si Si O Si O Si O O O O Si O O O O Si Si O O O Si O O O O O Si O O O O Si O O O O Si O O Si Si Si O O O Si O O Si O O O O O O Si Si O O O O O Si Si Si Si O O O O O Hf O Hf O Hf O O O O Hf O O O Hf O O O Hf Hf O O O O O Hf O O O Hf O O O O O Hf Hf Hf Hf Hf Hf O O Hf O O O O Hf Hf O Hf O O Hf O Hf O O O O Hf Hf Hf O O O O O O O Sr Sr Y O O Sr O Sr O O Sr O Y Sr", "tags": "11000111100000111010100001100110101010001001010000001100100111111111110012121112111122121221121111122122122212211212212221221212222211112212121111111111111111111", "positions_angstrom": [[5.451, 8.402, 14.106], [5.853, 2.942, 10.544], [5.775, 4.204, 5.513], [0.482, 7.724, 6.156], [7.397, 4.171, 7.522], [2.576, 3.584, 9.91], [5.42, 0.055, 10.588], [5.416, 9.956, 13.75], [9.474, 5.591, 14.318], [7.151, 4.893, 6.076], [1.87, 5.605, 8.391], [2.647, 4.184, 8.402], [4.549, 8.046, 6.414], [10.038, 4.964, 7.387], [7.152, 2.651, 9.605], [7.529, 5.441, 10.118], [5.958, 5.839, 9.824], [0.224, 9.252, 5.612], [8.024, 7.83, 9.768], [6.677, 8.81, 7.527], [5.009, 1.576, 10.191], [1.114, 0.074, 6.064], [10.056, 5.0, 5.756], [2.691, 8.866, 8.317], [0.391, 0.531, 7.432], [3.484, 5.881, 12.694], [2.25, 5.794, 13.663], [0.072, 7.45, 7.731], [1.223, 1.496, 5.283], [10.123, 6.036, 9.867], [0.877, 2.148, 11.457], [8.544, 4.627, 5.252], [2.658, 9.799, 9.731], [0.797, 4.043, 5.276], [3.289, 2.159, 12.102], [3.434, 2.932, 5.567], [6.752, 10.15, 9.767], [5.918, 7.465, 7.045], [4.088, 4.281, 7.666], [10.306, 6.548, 5.274], [5.235, 4.352, 10.02], [8.363, 1.619, 7.617], [0.286, 5.98, 8.412], [8.996, 2.984, 11.833], [2.669, 10.062, 6.117], [6.112, 6.743, 18.243], [9.507, 0.617, 8.24], [7.537, 9.067, 8.872], [5.611, 6.534, 8.337], [2.092, 7.518, 6.104], [8.942, 9.605, 8.344], [4.738, 3.371, 6.47], [9.233, 0.554, 12.081], [9.824, 1.315, 9.639], [7.131, 2.637, 8.007], [1.788, 3.089, 7.529], [6.35, 5.739, 16.969], [5.706, 2.26, 7.24], [6.842, 6.506, 6.108], [6.254, 2.903, 12.091], [4.215, 9.565, 10.22], [9.825, 1.783, 11.156], [9.958, 6.77, 13.328], [5.377, 6.79, 10.94], [1.886, 4.302, 14.25], [1.745, 9.05, 10.799], [10.089, 8.247, 13.926], [2.41, 0.91, 9.722], [2.398, 2.181, 10.799], [8.668, 6.529, 10.47], [1.808, 2.898, 5.892], [3.081, 8.616, 6.752], [10.586, 3.568, 16.022], [2.486, 9.615, 23.343], [9.432, 10.7, 19.762], [5.986, 9.613, 23.339], [3.537, 4.922, 17.222], [0.694, 6.823, 19.036], [9.679, 5.684, 19.717], [4.237, 3.215, 22.905], [7.453, 7.622, 18.361], [3.773, 1.623, 18.018], [0.472, 1.782, 18.417], [1.128, 1.597, 14.327], [4.239, 4.685, 21.514], [7.738, 4.684, 21.523], [5.551, 3.844, 16.529], [2.495, 7.172, 23.287], [2.103, 8.451, 19.147], [0.736, 4.688, 21.526], [7.736, 3.211, 22.909], [8.904, 6.766, 12.037], [0.844, 4.606, 18.172], [9.486, 7.171, 23.294], [4.063, 9.147, 19.399], [0.863, 3.295, 19.588], [3.971, 10.561, 14.159], [9.345, 0.696, 15.834], [5.073, 3.133, 18.464], [2.49, 4.364, 23.335], [7.74, 1.959, 21.323], [7.409, 1.288, 16.165], [4.245, 7.213, 21.328], [0.729, 1.962, 21.328], [0.563, 6.681, 16.97], [5.989, 5.802, 21.811], [0.734, 9.933, 21.529], [7.739, 7.211, 21.332], [5.266, 1.783, 16.305], [4.235, 9.933, 21.522], [9.484, 4.362, 23.343], [0.589, 1.534, 16.291], [4.002, 4.697, 19.185], [4.238, 8.464, 22.915], [1.654, 5.037, 16.366], [0.736, 8.467, 22.922], [9.486, 5.803, 21.818], [2.664, 10.904, 19.647], [5.988, 1.919, 23.275], [7.737, 8.463, 22.919], [4.235, 1.958, 21.323], [1.112, 10.108, 16.972], [7.739, 9.931, 21.524], [5.988, 7.169, 23.288], [0.78, 10.107, 18.966], [0.735, 3.215, 22.913], [4.754, 7.642, 18.136], [5.987, 0.547, 21.806], [0.738, 7.214, 21.337], [9.484, 9.614, 23.347], [2.485, 0.55, 21.812], [5.984, 4.361, 23.335], [7.866, 9.437, 19.267], [8.191, 2.52, 14.37], [7.451, 3.164, 16.832], [4.901, 4.008, 14.694], [2.485, 1.923, 23.279], [9.485, 0.551, 21.812], [7.574, 1.594, 12.855], [2.49, 5.804, 21.813], [5.962, 9.944, 19.793], [9.483, 1.92, 23.286], [6.7, 0.338, 14.37], [5.796, 5.743, 19.54], [2.385, 6.611, 15.051], [5.848, 10.451, 12.162], [4.138, 10.19, 17.721], [5.733, 6.034, 13.327], [2.954, 6.896, 10.702], [3.431, 2.291, 14.32], [2.753, 3.064, 19.403], [2.62, 2.221, 16.542], [0.863, 10.068, 12.932], [9.97, 8.495, 18.758], [3.516, 8.645, 16.005], [0.95, 6.291, 12.731], [7.595, 10.341, 17.547], [8.857, 5.01, 17.352], [2.429, 5.803, 19.763], [10.201, 3.494, 13.86], [9.554, 8.744, 16.281]]}, "run_times": ["melt and quench of 2 cells with the learned potential PET-MAD, 64 runs (161 atoms): 2,506 to 7,075 s each on 4 vCPUs (AMD EPYC, Intel Xeon).", "r²SCAN relaxation, 128 runs (161 atoms): 135 to 1,122 s each on 16 vCPUs (AMD EPYC, Intel Xeon).", "HSE06 single point, 4 runs (161 atoms): 545 to 1,214 s each on 16 vCPUs (AMD EPYC, Intel Xeon)."]}